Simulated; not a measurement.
{"series": "Wet etching by H₂SO₄, with 3 further water molecules: Si(OSiH₃)₂R–OSiH₃", "what_changes": "the group R on the centre", "about": "These values are gathered from the members' own records, and the series may have further members that aren't given here. A pair of members is compared in the methods that have both. The methods disagree on it if two put it in opposite orders, each by more than any stated margin, and it's otherwise too close to tell if one is within that margin. Signs are counted likewise. A percentage is null where the mean size is within the margin. Agreement between methods doesn't show that they're right.", "quantities": [{"quantity": "the free-energy barrier at 25 °C, in kJ/mol, as the largest rise from the separate reactants, their complex or an intermediate", "methods_and_checks": ["Each cluster is a free molecule, whose name gives the bond that breaks after a dash, or as atoms 1 and 2 of its SMILES, and one step's rate isn't a film's etch rate. The functionals' values are def2-TZVPD single points by PySCF 2.15.1, in SMD water unless another continuum is named, on B3LYP-D4's structures, which a learned potential proposed, and with B3LYP-D4's vibrations. Any CCSD(T) is Psi4 1.11's DLPNO, with MP2's correction to the basis limit and ωB97M-V's solvation. The separate reactants are the cluster alone, and the etchant with its waters, each at 1 mol/L but for water, which is pure. Every method's barrier is along the path whose top is the lowest found by ωB97M-V, though it may start from a minimum beside that path, and every method's highest free energy is on that same path, which needn't be the lowest by the other methods. These calculations missed their check against measurements. ωB97M-V's barriers are 13 kJ/mol (17%) off on average for molecules in water, and order 49 of 53 clearly different pairs rightly, but its differences are about as far off as the measured ones are large. Against films' etch rates it's 27 kJ/mol (30%) off for Si, Ge and their compounds, and 44 (54%) too low for metals' oxides. It orders only 24 of 35 clear pairs of films rightly, and wrongly makes nitride faster than silica in dilute HF, and Ge slower than Si in H₂O₂.", "The etchant's parts start together, and the cost of bringing them together from a dilute bath is left out."], "members": [{"member": "Si(OSiH₃)₂(OH)–OSiH₃", "note": "Associative. Its zero leaves out the coming together of HSO₄⁻ and H₃O⁺ from a dilute bath, whose free energy is +21 kJ/mol by ωB97M-V at 1 mol/L, from three waters round each.", "ωB97M-V": 68.5, "PBE0-D3(BJ)": 71.6, "r²SCAN-D4": 70.1, "LC-ωPBE-D3(BJ)": 69.1, "ωB97M-V in C-PCM": 68.3}, {"member": "Si(OSiH₃)₂F–OSiH₃", "note": "Associative. Its zero leaves out the coming together of HSO₄⁻ and H₃O⁺ from a dilute bath, whose free energy is +21 kJ/mol by ωB97M-V at 1 mol/L, from three waters round each.", "ωB97M-V": 73.2, "PBE0-D3(BJ)": 78.2, "r²SCAN-D4": 75.7, "LC-ωPBE-D3(BJ)": 73.1, "ωB97M-V in C-PCM": 69.2}, {"member": "Si(OSiH₃)₂(CH₃)–OSiH₃", "note": "Associative. Its zero leaves out the coming together of HSO₄⁻ and H₃O⁺ from a dilute bath, whose free energy is +21 kJ/mol by ωB97M-V at 1 mol/L, from three waters round each.", "ωB97M-V": 82.3, "PBE0-D3(BJ)": 88.4, "r²SCAN-D4": 87.8, "LC-ωPBE-D3(BJ)": 82.5, "ωB97M-V in C-PCM": 80.1}], "agreement": {"margin": 4.0, "all methods": {"on_each_member's_sign": {"agree": 3, "disagree": 0}, "on_each_pair's_order": {"agree": 2, "disagree": 0, "too_close_to_tell": 1}}, "PBE0-D3(BJ) against ωB97M-V": {"on_each_member's_sign": {"agree": 3, "disagree": 0}, "on_each_pair's_order": {"agree": 3, "disagree": 0}, "mean_difference": 4.73, "mean_absolute_difference_as_percent_of_the_mean_size": 6.3, "mean_absolute_difference_in_changes_between_members_as_percent_of_their_mean_size": 21.7}, "r²SCAN-D4 against ωB97M-V": {"on_each_member's_sign": {"agree": 3, "disagree": 0}, "on_each_pair's_order": {"agree": 3, "disagree": 0}, "mean_difference": 3.2, "mean_absolute_difference_as_percent_of_the_mean_size": 4.3, "mean_absolute_difference_in_changes_between_members_as_percent_of_their_mean_size": 28.3}, "LC-ωPBE-D3(BJ) against ωB97M-V": {"on_each_member's_sign": {"agree": 3, "disagree": 0}, "on_each_pair's_order": {"agree": 2, "disagree": 0, "too_close_to_tell": 1}, "mean_difference": 0.233, "mean_absolute_difference_as_percent_of_the_mean_size": 0.4, "mean_absolute_difference_in_changes_between_members_as_percent_of_their_mean_size": 5.1}, "ωB97M-V in C-PCM against ωB97M-V": {"on_each_member's_sign": {"agree": 3, "disagree": 0}, "on_each_pair's_order": {"agree": 2, "disagree": 0, "too_close_to_tell": 1}, "mean_difference": -2.13, "mean_absolute_difference_as_percent_of_the_mean_size": 2.9, "mean_absolute_difference_in_changes_between_members_as_percent_of_their_mean_size": 27.5}}}, {"quantity": "the path's highest free energy above the separate reactants at 25 °C, in kJ/mol", "methods_and_checks": ["Each cluster is a free molecule, whose name gives the bond that breaks after a dash, or as atoms 1 and 2 of its SMILES, and one step's rate isn't a film's etch rate. The functionals' values are def2-TZVPD single points by PySCF 2.15.1, in SMD water unless another continuum is named, on B3LYP-D4's structures, which a learned potential proposed, and with B3LYP-D4's vibrations. Any CCSD(T) is Psi4 1.11's DLPNO, with MP2's correction to the basis limit and ωB97M-V's solvation. The separate reactants are the cluster alone, and the etchant with its waters, each at 1 mol/L but for water, which is pure. Every method's barrier is along the path whose top is the lowest found by ωB97M-V, though it may start from a minimum beside that path, and every method's highest free energy is on that same path, which needn't be the lowest by the other methods. These calculations missed their check against measurements. ωB97M-V's barriers are 13 kJ/mol (17%) off on average for molecules in water, and order 49 of 53 clearly different pairs rightly, but its differences are about as far off as the measured ones are large. Against films' etch rates it's 27 kJ/mol (30%) off for Si, Ge and their compounds, and 44 (54%) too low for metals' oxides. It orders only 24 of 35 clear pairs of films rightly, and wrongly makes nitride faster than silica in dilute HF, and Ge slower than Si in H₂O₂.", "The etchant's parts start together, and the cost of bringing them together from a dilute bath is left out."], "members": [{"member": "Si(OSiH₃)₂(OH)–OSiH₃", "ωB97M-V": 68.5, "PBE0-D3(BJ)": 71.6, "r²SCAN-D4": 70.1, "LC-ωPBE-D3(BJ)": 69.1, "ωB97M-V in C-PCM": 68.3}, {"member": "Si(OSiH₃)₂F–OSiH₃", "ωB97M-V": 73.2, "PBE0-D3(BJ)": 78.2, "r²SCAN-D4": 75.7, "LC-ωPBE-D3(BJ)": 73.1, "ωB97M-V in C-PCM": 69.2}, {"member": "Si(OSiH₃)₂(CH₃)–OSiH₃", "ωB97M-V": 82.3, "PBE0-D3(BJ)": 88.4, "r²SCAN-D4": 87.8, "LC-ωPBE-D3(BJ)": 82.5, "ωB97M-V in C-PCM": 80.1}], "agreement": {"margin": 4.0, "all methods": {"on_each_member's_sign": {"agree": 3, "disagree": 0}, "on_each_pair's_order": {"agree": 2, "disagree": 0, "too_close_to_tell": 1}}, "PBE0-D3(BJ) against ωB97M-V": {"on_each_member's_sign": {"agree": 3, "disagree": 0}, "on_each_pair's_order": {"agree": 3, "disagree": 0}, "mean_difference": 4.73, "mean_absolute_difference_as_percent_of_the_mean_size": 6.3, "mean_absolute_difference_in_changes_between_members_as_percent_of_their_mean_size": 21.7}, "r²SCAN-D4 against ωB97M-V": {"on_each_member's_sign": {"agree": 3, "disagree": 0}, "on_each_pair's_order": {"agree": 3, "disagree": 0}, "mean_difference": 3.2, "mean_absolute_difference_as_percent_of_the_mean_size": 4.3, "mean_absolute_difference_in_changes_between_members_as_percent_of_their_mean_size": 28.3}, "LC-ωPBE-D3(BJ) against ωB97M-V": {"on_each_member's_sign": {"agree": 3, "disagree": 0}, "on_each_pair's_order": {"agree": 2, "disagree": 0, "too_close_to_tell": 1}, "mean_difference": 0.233, "mean_absolute_difference_as_percent_of_the_mean_size": 0.4, "mean_absolute_difference_in_changes_between_members_as_percent_of_their_mean_size": 5.1}, "ωB97M-V in C-PCM against ωB97M-V": {"on_each_member's_sign": {"agree": 3, "disagree": 0}, "on_each_pair's_order": {"agree": 2, "disagree": 0, "too_close_to_tell": 1}, "mean_difference": -2.13, "mean_absolute_difference_as_percent_of_the_mean_size": 2.9, "mean_absolute_difference_in_changes_between_members_as_percent_of_their_mean_size": 27.5}}}, {"quantity": "the free energy of the whole reaction with the neutral reagent, between separate molecules with no explicit water at 25 °C, in kJ/mol", "methods_and_checks": ["Each cluster is a free molecule, whose name gives the bond that breaks after a dash, or as atoms 1 and 2 of its SMILES, and one step's rate isn't a film's etch rate. The functionals' values are def2-TZVPD single points by PySCF 2.15.1, in SMD water unless another continuum is named, on B3LYP-D4's structures, which a learned potential proposed, and with B3LYP-D4's vibrations. Any CCSD(T) is Psi4 1.11's DLPNO, with MP2's correction to the basis limit and ωB97M-V's solvation. The separate reactants are the cluster alone, and the etchant with its waters, each at 1 mol/L but for water, which is pure.", "Against eight measured equilibria, ωB97M-V's net reactions are 28 kJ/mol (109%) too favourable for the four in which HF replaces a borate's OH, and 6 (47%) off on average for the rest."], "members": [{"member": "Si(OSiH₃)₂(OH)–OSiH₃", "ωB97M-V": 21.8, "PBE0-D3(BJ)": 23.7, "r²SCAN-D4": 23.6, "LC-ωPBE-D3(BJ)": 21.5, "CCSD(T)": 23.1, "ωB97M-V in C-PCM": 21.4}, {"member": "Si(OSiH₃)₂F–OSiH₃", "ωB97M-V": 31.8, "PBE0-D3(BJ)": 33.0, "r²SCAN-D4": 33.0, "LC-ωPBE-D3(BJ)": 31.7, "CCSD(T)": 32.9, "ωB97M-V in C-PCM": 31.7}, {"member": "Si(OSiH₃)₂(CH₃)–OSiH₃", "ωB97M-V": 14.0, "PBE0-D3(BJ)": 16.8, "r²SCAN-D4": 17.3, "LC-ωPBE-D3(BJ)": 14.2, "CCSD(T)": 15.5, "ωB97M-V in C-PCM": 15.3}], "agreement": {"margin": 4.0, "all methods": {"on_each_member's_sign": {"agree": 3, "disagree": 0}, "on_each_pair's_order": {"agree": 3, "disagree": 0}}, "PBE0-D3(BJ) against ωB97M-V": {"on_each_member's_sign": {"agree": 3, "disagree": 0}, "on_each_pair's_order": {"agree": 3, "disagree": 0}, "mean_difference": 1.97, "mean_absolute_difference_as_percent_of_the_mean_size": 8.7, "mean_absolute_difference_in_changes_between_members_as_percent_of_their_mean_size": 9.0}, "r²SCAN-D4 against ωB97M-V": {"on_each_member's_sign": {"agree": 3, "disagree": 0}, "on_each_pair's_order": {"agree": 3, "disagree": 0}, "mean_difference": 2.1, "mean_absolute_difference_as_percent_of_the_mean_size": 9.3, "mean_absolute_difference_in_changes_between_members_as_percent_of_their_mean_size": 11.8}, "LC-ωPBE-D3(BJ) against ωB97M-V": {"on_each_member's_sign": {"agree": 3, "disagree": 0}, "on_each_pair's_order": {"agree": 3, "disagree": 0}, "mean_difference": -0.0667, "mean_absolute_difference_as_percent_of_the_mean_size": 0.9, "mean_absolute_difference_in_changes_between_members_as_percent_of_their_mean_size": 2.8}, "CCSD(T) against ωB97M-V": {"on_each_member's_sign": {"agree": 3, "disagree": 0}, "on_each_pair's_order": {"agree": 3, "disagree": 0}, "mean_difference": 1.3, "mean_absolute_difference_as_percent_of_the_mean_size": 5.8, "mean_absolute_difference_in_changes_between_members_as_percent_of_their_mean_size": 2.2}, "ωB97M-V in C-PCM against ωB97M-V": {"on_each_member's_sign": {"agree": 3, "disagree": 0}, "on_each_pair's_order": {"agree": 3, "disagree": 0}, "mean_difference": 0.267, "mean_absolute_difference_as_percent_of_the_mean_size": 2.7, "mean_absolute_difference_in_changes_between_members_as_percent_of_their_mean_size": 9.6}}}]}